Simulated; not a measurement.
{"formula": "Ag3Ni2F7", "space_group": "I4/mmm", "property": "Bader charges", "method": {"name": "r²SCAN+U (U = 2.4 eV on Ni), with Bader's analysis of the density", "program": "our DFT code", "known_error": "In our tests on over 100 crystals, our DFT code's and VASP's mean charges of an element differed by 0.01 e in the median, and by about 0.3 e at most, in perchlorates, where our DFT code's match a calculation with all the electrons."}, "notes": ["A Bader charge is not an oxidation state: in a salt it's usually smaller, and in an alloy it also counts how the atoms share the space.", "Our own script averages the atoms' charges, and gives any maximum of the density on a bond between two like atoms of a non-metal or metalloid to those atoms.", "The remaining notes are on the crystal's structure and ground state.", "In our tests on five chlorides and bromides, the gap in r²SCAN with a U was up to 1.5 eV too narrow. We have tested no fluoride, whose gap may be several eV too narrow.", "r²SCAN+U can choose the wrong magnetic order, or give one to a crystal that really has none."], "values": {"mean_charges_e": {"Ag": 0.81, "Ni": 1.49, "F": -0.77}, "mean_basin_volumes_Å3": {"Ag": 18.9, "Ni": 8.1, "F": 11.8}}, "structure": {"cell": {"a": 3.945, "c": 19.953}, "sites": [["Ag", "2a", 0, 0, 0], ["Ag", "4e", 0, 0, 0.1868], ["Ni", "4e", 0, 0, 0.4003], ["F", "2b", 0, 0, 0.5], ["F", "4e", 0, 0, 0.3011], ["F", "8g", 0, 0.5, 0.0971]], "relaxed_in": "r²SCAN+U (U = 2.4 eV on Ni)", "starting_structure": "a calculated one from the Alexandria database"}, "ground_state": {"method": "r²SCAN+U", "program": "our DFT code", "energy_above_hull_meV_per_atom": 33, "magnetic_order": "antiferromagnetic"}, "run_times": {"this_property": ["Our DFT code, r²SCAN+U single point with Bader charges (24 atoms, 128 k-points, spin-polarised): 61 s on 16 vCPUs (AMD EPYC)."]}}